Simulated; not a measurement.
{"formula": "AlTeS3", "space_group": "P2_1/c", "property": "spin–orbit splittings at the band edges", "method": {"name": "r²SCAN with spin–orbit coupling", "program": "dft", "known_error": "In our tests on 11 semiconductors with no atom heavier than tellurium, r²SCAN's split-off energies were typically 5% under the measured ones (in Carrier and Wei, arXiv:cond-mat/0403409), while its gaps are usually too narrow, and its spin splittings have had only one test against measurement (Sakano et al., arXiv:1205.3005)."}, "notes": ["The bands, and so the gap, were made self-consistent with spin–orbit coupling, with no atom moved.", "The crystal has an inversion, which with time reversal keeps every level twofold, so no band's spins are split.", "Coordinates of k are in the reciprocal axes of the conventional cell."], "caution": "The crystal's structure or ground state is in some doubt; see the notes after the results.", "values": {"r²SCAN_gap_without_the_coupling_eV": 0.46, "r²SCAN_gap_with_the_coupling_eV": 0.44, "valence_top_at": "near k = (0.34, 0.3, −0.35)", "conduction_bottom_at": "near k = (0.19, 0, −0.2)", "valence_spin_splitting_meV": 0, "valence_spin_splitting_coefficient_α_eV_Å": 0, "conduction_spin_splitting_meV": 0, "conduction_spin_splitting_coefficient_α_eV_Å": 0}, "structure": {"cell": {"a": 6.879, "b": 11.787, "c": 6.838, "beta": 115.53}, "sites": [["Al", "4e", 0.0996, 0.2252, 0.4592], ["Te", "4e", 0.2455, 0.5145, 0.6794], ["S", "4e", 0.1209, 0.7399, 0.8814], ["S", "4e", 0.2486, 0.0487, 0.5126], ["S", "4e", 0.381, 0.1494, 0.0758]], "relaxed_in": "r²SCAN+rVV10", "starting_structure": "a calculated one from the Alexandria database"}, "ground_state": {"method": "r²SCAN+rVV10", "program": "dft", "energy_above_hull_meV_per_atom": 67, "magnetic_order": "none"}, "notes_on_the_results": {"notes": ["Without the coupling, neither edge is a threefold level that lies clear of the other bands, so no split-off energy is given.", "The remaining notes are on the crystal's structure and ground state.", "In r²SCAN+rVV10, a gap as narrow as this crystal's is often half the real one, or less."]}, "run_times": {"this_property": ["r²SCAN single point (20 atoms, 16 k-points): 13 s on 4 vCPUs (AMD EPYC).", "r²SCAN single point (20 atoms, 90 k-points): 9 s on 16 vCPUs (AMD EPYC).", "r²SCAN single point with band energies, 4 runs (20 atoms, 48 k-points): from 11 s (bands at 44 k-points) to 17 s (bands at 87 k-points) on 16 vCPUs (AMD EPYC), summing to 50 s.", "r²SCAN+SOC single point with band energies (20 atoms, 32 k-points, with a search for the band edges over many further k-points): 22 s on 16 vCPUs (AMD EPYC).", "Together these used 22 vCPU-minutes."]}}